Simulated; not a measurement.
{"formula": "PbTi2O5", "space_group": "Pmmn", "property": "band gap", "method": {"name": "HSE06, without phonons or spin–orbit coupling, but for the values that name the coupling", "program": "dft", "known_error": "In our tests on 25 oxides of early transition metals to which it gave 2 to 4 eV, HSE06 missed the measured gap, mostly an edge of absorption, by 0.4 eV on average, and was usually too wide."}, "notes": ["HSE06's band edges were sought on its k-mesh, at points where the ground state's bands lie at or near their edges, and where its own levels pointed to a narrower gap. So a place that symmetry doesn't fix is usually taken from those bands, and is only rough.", "The change that spin–orbit coupling makes to the gap is from HSE06 made self-consistent with it.", "Coordinates of k are in the reciprocal axes of the conventional cell."], "structure": {"origin_choice": 2, "cell": {"a": 3.744, "b": 11.586, "c": 5.072}, "sites": [["Pb", "2a", 0.25, 0.25, 0.1214], ["Ti", "4e", 0.25, 0.5954, 0.3965], ["O", "2b", 0.25, 0.75, 0.5317], ["O", "4e", 0.25, 0.0744, 0.4881], ["O", "4e", 0.25, 0.6158, 0.0638]], "relaxed_in": "r²SCAN", "starting_structure": "a calculated one, made by putting other elements into a structure from the Materials Project or the Crystallography Open Database and relaxing it with the learned potential PET-OMat"}, "values": {"band_gap_eV": 3.76, "gap_type": "indirect", "valence_top_at": "near k = (0.35, 0, 0)", "conduction_bottom_at": "Γ", "least_direct_gap_eV": 3.98, "least_direct_gap_at": "Γ", "band_gap_with_spin_orbit_eV": 3.74, "least_direct_gap_with_spin_orbit_eV": 3.96}, "ground_state": {"method": "r²SCAN", "program": "dft", "energy_above_hull_meV_per_atom": 39, "band_gap_eV": 2.74, "band_gap_with_spin_orbit_eV": 2.72, "magnetic_order": "none"}, "run_times": {"this_property": ["HSE06 single point with band energies, 2 runs (16 atoms): 82 s (36 k-points, bands at 3 k-points) and 84 s (18 k-points, bands at 1 k-point) on 16 vCPUs.", "HSE06+SOC single point with band energies (16 atoms, 18 k-points, bands at 1 k-point): 5.0 min on 16 vCPUs (AMD EPYC).", "Together these used 2.1 vCPU-hours."]}}